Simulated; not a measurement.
{"formula": "Pr2H2Br3Cl", "space_group": "P3m1", "property": "effective masses", "method": {"name": "r²SCAN+rVV10 without spin–orbit coupling or phonons, as the bare bands' conductivity masses, averaged over each edge's carriers at 300 K", "program": "Our DFT code and BoltzTraP2 26.3.1", "known_error": "We have no test with 4f electrons in the core, and in our tests against HSE06 with spin–orbit coupling, r²SCAN's mean masses were 8% off for the electrons of 12 semiconductors and 13% off for the holes of nine, which were mostly too light."}, "notes": ["A carrier's mass is the harmonic mean over directions.", "The distance to the next band is the least at one k-point, among the states within 0.1 eV of the edge.", "Real 4f levels, which are left out, can lie within the gap, and then take the place of a band edge.", "Coordinates of k are in the reciprocal axes of the conventional cell.", "The remaining notes are on the crystal's structure and ground state.", "Pr is calculated as trivalent, with its 4f electrons held in the core, so their moment and levels are left out. Its PAW file is pslibrary's, regenerated with an added f projector that was set by agreement with VASP.", "The gap in r²SCAN+rVV10 is usually too narrow, but the 4f levels that are left out, above all Pr's and Tb's, can really lie inside a wide gap, and make the real one narrower still."], "structure": {"cell": {"a": 4.003, "c": 13.745}, "sites": [["Pr", "1a", 0, 0, 0], ["Pr", "1a", 0, 0, 0.4879], ["H", "1b", "1/3", "2/3", 0.4892], ["H", "1c", "2/3", "1/3", 1], ["Br", "1b", "1/3", "2/3", 0.1428], ["Br", "1b", "1/3", "2/3", 0.8572], ["Br", "1c", "2/3", "1/3", 0.6313], ["Cl", "1c", "2/3", "1/3", 0.3599]], "relaxed_in": "r²SCAN+rVV10", "starting_structure": "a calculated one from the Open Quantum Materials Database"}, "values": {"electron_mass_mₑ": 2.5, "electron_masses_by_direction_mₑ": {"in the ab plane": 2.5, "along c": 2.5}, "electron_density_of_states_mass_mₑ": 5.3, "effective_density_of_conduction_states_at_300_K_per_cm3": 3.1e+20, "conduction_bottom_at": "near k = (0.13, 0, 0)", "distance_to_the_next_conduction_band_eV": 0.0, "hole_mass_mₑ": 1.7, "hole_masses_by_direction_mₑ": {"in the ab plane": 1.7, "along c": 1.8}, "hole_density_of_states_mass_mₑ": 1.7, "effective_density_of_valence_states_at_300_K_per_cm3": 5.4e+19, "valence_top_at": "Γ", "distance_to_the_next_valence_band_eV": 0.2}, "ground_state": {"method": "r²SCAN+rVV10", "program": "our DFT code", "energy_above_hull_meV_per_atom": 1, "magnetic_order_without_4f_moments": "none"}, "run_times": {"this_property": ["Our DFT code, r²SCAN+rVV10 single point with band energies, 3 runs (8 atoms, 72 k-points): from 7 s (bands at 1 k-point) to 22 s (bands at 36 k-points) on 4 vCPUs (Intel Xeon), summing to 44 s.", "Our DFT code, r²SCAN+rVV10 single point with band energies, 4 runs (8 atoms, 72 k-points): from 7 s (bands at 184 k-points) to 18 s (bands at 320 k-points) on 16 vCPUs (Intel Xeon), summing to 48 s.", "BoltzTraP2, band interpolation and Boltzmann transport (8 atoms, 8 bands, 329 irreducible k-points): 23 s on 4 vCPUs (AMD EPYC).", "Together these used 17 vCPU-minutes."]}}